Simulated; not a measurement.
{"material": "amorphous Ta₇₁Si₂₂Ti₇ oxide", "family": "optical oxide films and glasses", "design": {"base": "Ta", "second": "Si", "second_percent": 22, "third": "Ti", "third_percent": 7, "fourth": null, "fourth_percent": 0}, "nominal_atomic_percent": {"O": 70.19, "Si": 6.56, "Ta": 21.16, "Ti": 2.09}, "method": "One cell of this glass, which learned potentials quenched from the melt and DFT then relaxed. One cell's values scatter about the glass's. Springs kept the hot anions from pairing. So fast a quench leaves more disorder than a real glass has, and the composition may really crystallise or unmix. VASP then calculated the cells in r²SCAN+rVV10 at one k-point, without spin. A cell counts as relaxed if no force is over 0.15 eV/Å. A learned potential proposes how the ions follow a strain or a field, and directions in which it slides are pinned. That can leave one cell's modulus a fifth too high. The moduli are Voigt's averages, an upper bound. Neighbours are counted within 1.32 times the cation's usual distance to its three nearest anions, and their means are over the cations. The mean bond length averages each kind of bond's median. The formation energy is from the elements' crystals and molecules, whose runs had their own cutoff and k-meshes, with no correction. The electrons' responses are plain r²SCAN's. The spectrum is of independent electrons on a finer mesh, with the empty bands raised by HSE06's shift. Tauc's line is fitted where α is 30,000 to 200,000 per cm, and no gap is given where it ends well below the cells' lowest transitions. The index is at 633 nm, from ε∞ in a finite field, with that spectrum's dispersion.", "check_against_measurements": {"summary": "Against measurements on dense films and bulk glasses of oxides and oxynitrides, this method's mean error, and its root-mean-square error in a change, were: density 1% low and 5% (45 cases); Young's modulus 18% low and 21% (29 cases); index 1% high and 3% (34 cases); dielectric constant κ 3% low and 37% (76 cases); Tauc gap 13% low and 23% (31 cases, and 1 with no value). Over amorphous materials of all sorts, they were 1% high and 2% for 50 bond lengths, and 1% high and 13% for 53 coordination numbers. No formation energy or thermal conductivity was compared.", "properties": {"density": {"bar": "met", "least_change_taken_as_resolved": "12%"}, "Young's modulus": {"bar": "missed, with an error in a change of 21% (23% among films), against a bar of 11% and 64% for predicting no change", "least_change_taken_as_resolved": "26%"}, "refractive index": {"bar": "missed, with an error in a change of 4.1% among films, against a bar of 3.5% and 19% for predicting no change", "least_change_taken_as_resolved": "7%"}, "dielectric constant κ": {"bar": "missed, with an error in a change of 37% (45% among films), against a bar of 15% and 90% for predicting no change", "least_change_taken_as_resolved": "57%"}, "Tauc gap": {"bar": "missed, with an error in a change of 23%, against a bar of 9% and 39% for predicting no change", "least_change_taken_as_resolved": "26%"}, "mean bond length": {"bar": "missed, with an error in a change of 2.7% among films, against a bar of 2% and 22% for predicting no change", "least_change_taken_as_resolved": "4%"}, "mean coordination number": {"bar": "missed, with an error in a change of 13% (15% among films), against a bar of 10% and 69% for predicting no change", "least_change_taken_as_resolved": "17%"}}}, "atoms_in_the_cell": {"O": 68, "Si": 7, "Ta": 20, "Ti": 2}, "density_g_per_cm3": 6.225, "youngs_modulus_gpa": 87.881, "mean_coordination": 5.172, "mean_bond_length_angstrom": 1.886, "formation_energy_ev_per_atom": -3.029, "static_dielectric_constant": 15.019, "refractive_index": 1.986, "tauc_gap_ev": 4.784, "bulk_modulus_gpa": 56.394, "shear_modulus_gpa": 35.428, "electronic_dielectric_constant": 3.8, "hse06_gap_between_levels_at_gamma_ev": 4.634, "failures": [], "structure_from_the_learned_potential": {"cubic_cell_side_angstrom": 11.043, "positions_angstrom": {"O": [[0.53, 5.542, 4.53], [1.301, 6.936, 1.443], [9.765, 0.64, 9.303], [7.213, 10.711, 8.665], [5.095, 9.42, 2.912], [6.093, 7.692, 6.269], [2.448, 2.306, 5.603], [6.092, 7.037, 2.305], [0.991, 7.398, 7.061], [7.899, 4.125, 1.534], [10.795, 0.211, 1.96], [7.72, 8.973, 2.637], [1.805, 9.729, 8.181], [9.716, 10.054, 4.163], [8.36, 9.644, 6.354], [0.847, 8.261, 4.689], [2.641, 10.583, 5.592], [1.715, 3.896, 9.103], [6.326, 5.836, 11.021], [4.1, 0.626, 3.703], [2.472, 9.73, 2.634], [6.028, 0.949, 10.458], [10.328, 5.375, 0.846], [10.966, 10.109, 6.43], [4.489, 10.249, 9.309], [10.588, 5.524, 7.216], [5.872, 2.11, 1.777], [8.165, 0.571, 2.528], [0.605, 2.03, 3.856], [6.011, 8.981, 0.512], [9.869, 2.7, 2.048], [4.181, 0.134, 1.159], [7.825, 2.73, 4.173], [4.094, 7.07, 0.532], [1.727, 4.355, 6.575], [0.718, 1.845, 7.914], [8.573, 4.593, 9.823], [2.085, 4.562, 0.522], [3.822, 2.411, 10.999], [6.251, 5.37, 8.3], [0.483, 6.495, 9.786], [8.199, 7.328, 8.252], [11.014, 9.046, 10.429], [1.662, 0.883, 10.223], [4.5, 4.997, 1.883], [10.746, 2.876, 10.221], [5.198, 7.687, 8.966], [9.319, 2.763, 7.841], [8.297, 2.021, 0.156], [3.571, 1.169, 7.611], [3.998, 3.649, 8.069], [10.315, 3.578, 5.319], [2.856, 7.046, 3.3], [7.431, 4.077, 6.36], [3.39, 8.148, 6.385], [10.494, 8.459, 1.937], [2.22, 4.231, 3.28], [2.71, 9.103, 10.81], [1.316, 2.235, 1.426], [2.992, 6.284, 8.276], [8.608, 10.18, 0.372], [5.053, 2.607, 5.636], [6.169, 2.24, 8.059], [5.431, 11.007, 6.436], [9.095, 0.967, 5.84], [4.678, 5.382, 6.181], [8.811, 7.176, 10.755], [9.074, 7.027, 5.383]], "Si": [[9.596, 10.501, 5.702], [4.994, 1.436, 0.582], [5.323, 6.187, 1.175], [10.414, 2.055, 8.79], [3.913, 10.486, 2.611], [6.259, 8.632, 2.128], [0.108, 1.72, 2.362]], "Ta": [[1.162, 5.731, 8.248], [1.151, 3.67, 4.769], [4.027, 0.963, 5.559], [7.487, 6.042, 9.569], [1.648, 9.187, 6.292], [4.554, 8.684, 10.392], [9.301, 10.027, 2.326], [10.564, 7.296, 0.287], [9.385, 3.855, 0.409], [4.471, 6.923, 7.226], [8.792, 2.836, 5.96], [1.967, 2.821, 10.833], [2.675, 5.569, 2.039], [7.679, 2.36, 2.375], [8.102, 0.414, 10.244], [1.422, 10.089, 9.921], [7.884, 7.875, 6.529], [5.546, 0.476, 8.282], [2.424, 2.755, 7.556], [5.619, 3.856, 7.007]], "Ti": [[10.87, 6.611, 5.738], [1.518, 8.189, 2.916]]}}, "structure_relaxed_by_dft": {"cubic_cell_side_angstrom": 11.007, "positions_angstrom": {"O": [[0.54, 5.528, 4.477], [1.296, 6.92, 1.428], [9.752, 0.616, 9.282], [7.19, 10.641, 8.636], [5.05, 9.362, 2.92], [6.061, 7.65, 6.213], [2.466, 2.309, 5.578], [6.099, 6.99, 2.314], [0.99, 7.354, 7.027], [7.846, 4.129, 1.529], [10.768, 0.208, 1.932], [7.686, 8.955, 2.68], [1.814, 9.675, 8.163], [9.709, 10.046, 4.156], [8.324, 9.632, 6.335], [0.841, 8.245, 4.673], [2.643, 10.558, 5.577], [1.699, 3.891, 9.059], [6.308, 5.795, 10.977], [4.075, 0.634, 3.663], [2.437, 9.711, 2.609], [6.009, 0.957, 10.411], [10.277, 5.366, 0.869], [10.935, 10.077, 6.438], [4.462, 10.218, 9.299], [10.533, 5.499, 7.176], [5.836, 2.094, 1.785], [8.141, 0.581, 2.518], [0.607, 2.008, 3.853], [5.997, 8.936, 0.53], [9.821, 2.696, 2.055], [4.176, 0.103, 1.129], [7.791, 2.74, 4.184], [4.077, 7.019, 0.577], [1.726, 4.347, 6.548], [0.728, 1.824, 7.893], [8.536, 4.584, 9.779], [2.078, 4.569, 0.501], [3.816, 2.412, 10.957], [6.189, 5.387, 8.251], [0.466, 6.475, 9.758], [8.195, 7.301, 8.19], [10.96, 9.022, 10.409], [1.671, 0.891, 10.197], [4.514, 4.936, 1.89], [10.72, 2.866, 10.204], [5.198, 7.664, 8.952], [9.292, 2.766, 7.845], [8.269, 2.024, 0.141], [3.579, 1.16, 7.585], [3.997, 3.628, 8.067], [10.292, 3.586, 5.305], [2.847, 7.034, 3.291], [7.418, 4.119, 6.352], [3.379, 8.12, 6.375], [10.437, 8.412, 1.946], [2.23, 4.212, 3.242], [2.676, 9.034, 10.788], [1.31, 2.252, 1.425], [2.99, 6.261, 8.272], [8.564, 10.129, 0.382], [5.07, 2.602, 5.605], [6.177, 2.226, 8.021], [5.435, 10.968, 6.394], [9.093, 0.991, 5.828], [4.623, 5.342, 6.141], [8.755, 7.155, 10.715], [9.043, 7.011, 5.32]], "Si": [[9.57, 10.48, 5.7], [4.974, 1.431, 0.575], [5.332, 6.132, 1.188], [10.39, 2.038, 8.776], [3.889, 10.443, 2.59], [6.237, 8.59, 2.146], [0.104, 1.718, 2.355]], "Ta": [[1.157, 5.717, 8.216], [1.164, 3.661, 4.73], [4.034, 0.967, 5.518], [7.466, 6.054, 9.528], [1.651, 9.156, 6.272], [4.526, 8.652, 10.38], [9.269, 9.998, 2.327], [10.526, 7.273, 0.295], [9.334, 3.846, 0.402], [4.47, 6.883, 7.203], [8.771, 2.856, 5.964], [1.954, 2.825, 10.791], [2.698, 5.568, 2.008], [7.642, 2.371, 2.389], [8.068, 0.399, 10.207], [1.41, 10.059, 9.896], [7.852, 7.856, 6.472], [5.524, 0.465, 8.245], [2.421, 2.745, 7.528], [5.608, 3.856, 6.99]], "Ti": [[10.819, 6.576, 5.699], [1.499, 8.162, 2.907]]}}, "run_times": ["melt and quench on the learned potential PET-MAD-S 1.6 (with VASP's single points, to correct its pressure), 6 runs (97 to 104 atoms): 6,142 to 9,546 s each on 4 vCPUs (AMD EPYC).", "r²SCAN+rVV10 relaxation in VASP, 6 runs (97 to 104 atoms): 328 to 1,654 s each on 16 vCPUs (AMD EPYC, Intel Xeon).", "r²SCAN response to a field in VASP, 4 runs (97 to 104 atoms): 1,615 to 2,633 s each on 16 vCPUs (AMD EPYC, Intel Xeon).", "r²SCAN+rVV10 force constants in VASP, 4 runs (97 to 104 atoms): 680 to 1,069 s each on 16 vCPUs (AMD EPYC, Intel Xeon).", "r²SCAN+rVV10 elastic constants in VASP, 6 runs (97 to 104 atoms): 1,172 to 2,045 s each on 16 vCPUs (AMD EPYC).", "HSE06 levels in VASP, 4 runs (97 to 104 atoms): 212 to 296 s each on 16 vCPUs (AMD EPYC, Intel Xeon).", "r²SCAN optical spectrum in VASP, 4 runs (97 to 104 atoms): 546 to 1,455 s each on 16 vCPUs (AMD EPYC, Intel Xeon)."]}